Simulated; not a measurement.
{"formula": "KSF5", "space_group": "Cc", "property": "spin–orbit splittings at the band edges", "method": {"name": "r²SCAN with spin–orbit coupling", "program": "dft", "known_error": "In our tests on 11 semiconductors with no atom heavier than tellurium, r²SCAN's split-off energies were typically 5% under the measured ones (in Carrier and Wei, arXiv:cond-mat/0403409), while its gaps are usually too narrow, and its spin splittings have had only one test against measurement (Sakano et al., arXiv:1205.3005)."}, "notes": ["The bands, and so the gap, were made self-consistent with spin–orbit coupling, with no atom moved.", "Coordinates of k are in the reciprocal axes of the conventional cell.", "The remaining notes are on the crystal's structure and ground state.", "The gap of a halide in r²SCAN is typically 25 to 35% too narrow, by our tests."], "caution": "The crystal's structure or ground state is in some doubt; see the notes after the results.", "values": {"r²SCAN_gap_without_the_coupling_eV": 6.03, "r²SCAN_gap_with_the_coupling_eV": 6.03, "valence_top_at": "near k = (0.01, 0.62, 0.06)", "conduction_bottom_at": "Γ", "valence_spin_splitting_meV": 1, "conduction_spin_splitting_meV": 0, "conduction_spin_splitting_coefficient_α_eV_Å": "under 0.05"}, "structure": {"cell": {"a": 8.011, "b": 6.029, "c": 9.327, "beta": 106.54}, "sites": [["K", "4a", 0, 0.0479, 0], ["S", "4a", 0.0089, 0.4971, 0.2424], ["F", "4a", 0.0818, 0.2296, 0.299], ["F", "4a", 0.1734, 0.3912, 0.8914], ["F", "4a", 0.3237, 0.1208, 0.6171], ["F", "4a", 0.402, 0.0214, 0.8614], ["F", "4a", 0.4157, 0.263, 0.2055]], "relaxed_in": "r²SCAN", "starting_structure": "a calculated one from the Alexandria database"}, "ground_state": {"method": "r²SCAN", "program": "dft", "energy_above_hull_meV_per_atom": 9, "magnetic_order": "none"}, "notes_on_the_results": {"notes": ["Without the coupling, neither edge is a threefold level that lies clear of the other bands, so no split-off energy is given.", "Spins at the valence edge: the band's two branches lie within 1 meV of each other. The edge is a valley away from the k-points at which time reversal makes them meet, so it has no linear coefficient.", "Spins at the conduction edge: the band's two branches lie within 1 meV of each other. Near Γ they have no splitting that is linear in k, or one with a coefficient under 0.05 eV Å. The fit gives about 0.021, which is too small to be resolved here.", "The remaining notes are on the crystal's structure and ground state.", "The crystal lies 9 meV per atom above another structure of this formula, one built by analogy with a form of RbSF₅, in space group Pnma."]}, "run_times": {"this_property": ["r²SCAN+SOC single point with band energies (14 atoms, 48 k-points, with a search for the band edges over many further k-points): 20 s on 16 vCPUs (AMD EPYC)."]}}